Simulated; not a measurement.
{"formula": "Ba2SrAg3O6", "space_group": "P4/mmm", "property": "Bader charges", "method": {"name": "r²SCAN, with Bader's analysis of the density", "program": "our DFT code", "known_error": "In our tests on over 100 crystals, our DFT code's and VASP's mean charges of an element differed by 0.01 e in the median, and by about 0.3 e at most, in perchlorates, where our DFT code's match a calculation with all the electrons."}, "notes": ["Sites are numbered by element in the order of the structure's list, and are given only where an element's atoms differ by 0.05 e or more.", "A Bader charge is not an oxidation state: in a salt it's usually smaller, and in an alloy it also counts how the atoms share the space.", "Our own script averages the atoms' charges, and gives any maximum of the density on a bond between two like atoms of a non-metal or metalloid to those atoms.", "Electrons between the atoms, as in an electride, count as an atom's unless the density has a maximum there."], "caution": "The crystal's structure or ground state is in some doubt; see the notes after the results.", "structure": {"cell": {"a": 4.072, "c": 12.489}, "sites": [["Ag", "1a", 0, 0, 0], ["Ag", "2g", 0, 0, 0.3613], ["Ba", "2h", 0.5, 0.5, 0.2025], ["Sr", "1d", 0.5, 0.5, 0.5], ["O", "2g", 0, 0, 0.1611], ["O", "4i", 0, 0.5, 0.3669]], "relaxed_in": "r²SCAN", "starting_structure": "a calculated one from the Alexandria database"}, "values": {"mean_charges_e": {"Ag": 0.78, "Ba": 1.56, "Sr": 1.6, "O": -1.18}, "charges_of_unlike_sites_e": {"Ag1": 0.29, "Ag2": 1.03, "O1": -1.24, "O2": -1.15}, "mean_basin_volumes_Å3": {"Ag": 19.8, "Ba": 25.4, "Sr": 15.6, "O": 13.5}}, "ground_state": {"method": "r²SCAN", "program": "our DFT code", "energy_above_hull_meV_per_atom": 64, "magnetic_order": "none"}, "notes_on_the_results": {"notes": ["The remaining notes are on the crystal's structure and ground state.", "By the formula's charges, there are holes on its Ag or its anions, which r²SCAN may spread too far. So the real crystal may have moments or a gap, as most other salts with such holes do in our calculations."]}, "run_times": {"this_property": ["Our DFT code, r²SCAN single point with Bader charges (12 atoms, 432 k-points): 23 s on 4 vCPUs (AMD EPYC)."]}}